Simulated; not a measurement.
{"formula": "C5H4O2N2", "space_group": "P2_1/m", "property": "Bader charges", "method": {"name": "r²SCAN+rVV10, with Bader's analysis of the density", "program": "our DFT code", "known_error": "In our tests on over 100 crystals, our DFT code's and VASP's mean charges of an element differed by 0.01 e in the median, and by about 0.3 e at most, in perchlorates, where our DFT code's match a calculation with all the electrons."}, "notes": ["Sites are numbered by element in the order of the structure's list, and are given only where an element's atoms differ by 0.05 e or more.", "A Bader charge is not an oxidation state: in a salt it's usually smaller, and in an alloy it also counts how the atoms share the space.", "Our own script averages the atoms' charges, and gives any maximum of the density on a bond between two like atoms of a non-metal or metalloid to those atoms.", "The remaining notes are on the crystal's structure and ground state.", "In a crystal of molecules, the gap in r²SCAN+rVV10 was typically 35 to 45% narrower than by G₀W₀ in our tests."], "values": {"mean_charges_e": {"C": 0.81, "H": 0.26, "O": -1.23, "N": -1.3}, "charges_of_unlike_sites_e": {"C1": 1.16, "C2": 0.01, "C3": 0.57, "C4": 1.72, "C5": 0.58, "H1": 0.14, "H2": 0.15, "H3": 0.13, "H4": 0.63, "N1": -1.28, "N2": -1.33}, "mean_basin_volumes_Å3": {"C": 8.2, "H": 4.5, "O": 17.1, "N": 14.4}}, "structure": {"cell": {"a": 5.914, "b": 5.963, "c": 7.416, "beta": 111.28}, "sites": [["C", "2e", 0.0889, 0.25, 0.3326], ["C", "2e", 0.6377, 0.25, 0.0702], ["C", "2e", 0.6806, 0.25, 0.2666], ["C", "2e", 0.8055, 0.25, 0.8066], ["C", "2e", 0.8407, 0.25, 0.0178], ["H", "2e", 0.2702, 0.25, 0.4423], ["H", "2e", 0.4552, 0.25, 0.9636], ["H", "2e", 0.5346, 0.25, 0.3217], ["H", "2e", 0.9625, 0.25, 0.621], ["O", "2e", 0.0071, 0.25, 0.771], ["O", "2e", 0.6018, 0.25, 0.683], ["N", "2e", 0.067, 0.25, 0.1482], ["N", "2e", 0.906, 0.25, 0.3976]], "relaxed_in": "r²SCAN+rVV10", "starting_structure": "a measured one from the Crystallography Open Database"}, "ground_state": {"method": "r²SCAN+rVV10", "program": "our DFT code", "energy_above_hull_meV_per_atom": 229, "magnetic_order": "none"}, "notes_on_the_results": {"notes": ["The remaining notes are on the crystal's structure and ground state.", "Its volume ends 8% smaller and its cell's b ends 6% shorter than in the measured structure from which it began. The calculation leaves out thermal and zero-point expansion."]}, "run_times": {"this_property": ["Our DFT code, r²SCAN+rVV10 single point with Bader charges (26 atoms, 160 k-points): 18 s on 16 vCPUs (Intel Xeon)."]}}